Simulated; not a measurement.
{"formula": "Sr2BiCu3O6", "space_group": "P4/mmm", "property": "band gap", "method": {"name": "HSE06, without phonons or spin–orbit coupling, but for the values that name the coupling", "program": "dft", "known_error": "In our tests on nine magnetic oxides of copper, HSE06's gap was always wider than the measured one, by 1.4 eV on average."}, "notes": ["Whether the gap is direct is judged in the zone of the magnetic cell, which is twice as large as the crystal's primitive cell and folds its bands.", "That is with the moments along c, and is only an estimate, since a magnet's band edges may be other states in the two methods.", "The remaining notes are on the crystal's structure and ground state.", "r²SCAN binds monovalent Cu in oxides too weakly against divalent Cu and the metal, by about 0.1 eV for each Cu atom in our test against measurement. So it makes Cu₂O unstable against CuO and Cu, though the real one is stable.", "r²SCAN can choose the wrong magnetic order, or give one to a crystal that really has none."], "structure": {"cell": {"a": 3.818, "c": 11.679}, "sites": [["Sr", "2g", 0, 0, 0.3051], ["Bi", "1a", 0, 0, 0], ["Cu", "1d", 0.5, 0.5, 0.5], ["Cu", "2h", 0.5, 0.5, 0.1517], ["O", "2h", 0.5, 0.5, 0.3464], ["O", "4i", 0, 0.5, 0.1363]], "relaxed_in": "r²SCAN", "starting_structure": "a calculated one from the Alexandria database"}, "values": {"band_gap_eV": 2.3, "gap_type": "indirect", "least_direct_gap_eV": 2.58, "band_gap_with_spin_orbit_eV": 2.26, "sizes_of_the_largest_moments_within_atomic_spheres_μB": {"Cu": 0.69}}, "ground_state": {"method": "r²SCAN", "program": "dft", "energy_above_hull_meV_per_atom": 81, "band_gap_eV": 0.35, "band_gap_with_spin_orbit_eV": 0.3, "magnetic_order": "antiferromagnetic"}, "notes_on_the_results": {"notes": ["The gap with spin–orbit coupling is HSE06's, less the 0.04 eV that the coupling takes from the gap in r²SCAN on this structure.", "The coupling changes the ground state's gap by at most a third, and on average narrows its direct gaps by under a third of the least one, so the bands are taken not to be inverted by it."]}, "run_times": {"this_property": ["HSE06 single point with band energies (24 atoms, 32 k-points, bands at 1 k-point, spin-polarised): 75 s on 16 vCPUs (AMD EPYC)."]}}